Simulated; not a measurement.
{"formula": "C7H8ClNO6", "space_group": "P-1", "property": "Bader charges", "method": {"name": "r²SCAN+rVV10, with Bader's analysis of the density", "program": "our DFT code", "known_error": "In our tests on over 100 crystals, our DFT code's and VASP's mean charges of an element differed by 0.01 e in the median, and by about 0.3 e at most, in perchlorates, where our DFT code's match a calculation with all the electrons."}, "notes": ["Sites are numbered by element in the order of the structure's list, and are given only where an element's atoms differ by 0.05 e or more.", "A Bader charge is not an oxidation state: in a salt it's usually smaller, and in an alloy it also counts how the atoms share the space.", "Our own script averages the atoms' charges, and gives any maximum of the density on a bond between two like atoms of a non-metal or metalloid to those atoms.", "The remaining notes are on the crystal's structure and ground state.", "In a crystal of molecules, the gap in r²SCAN+rVV10 was typically 35 to 45% narrower than by G₀W₀ in our tests."], "values": {"mean_charges_e": {"C": 0.27, "H": 0.33, "O": -1.12, "N": -1.17, "Cl": 3.34}, "charges_of_unlike_sites_e": {"C1": -0.01, "C2": -0.01, "C3": 0.01, "C4": 1.67, "C5": 0.0, "C6": 0.25, "C7": -0.01, "H1": 0.13, "H2": 0.11, "H3": 0.51, "H4": 0.1, "H5": 0.51, "H6": 0.08, "H7": 0.65, "H8": 0.53, "O1": -1.07, "O2": -1.06, "O3": -1.05, "O4": -1.21, "O5": -1.26, "O6": -1.05}, "mean_basin_volumes_Å3": {"C": 9.6, "H": 4.0, "O": 16.2, "N": 11.9, "Cl": 5.3}}, "structure": {"cell": {"a": 4.982, "b": 9.153, "c": 9.921, "alpha": 103.17, "beta": 96.81, "gamma": 97.81}, "sites": [["C", "2i", 0.0128, 0.1264, 0.2839], ["C", "2i", 0.1278, 0.1939, 0.4233], ["C", "2i", 0.141, 0.1625, 0.1757], ["C", "2i", 0.2457, 0.9852, 0.7539], ["C", "2i", 0.3721, 0.296, 0.4537], ["C", "2i", 0.3842, 0.2646, 0.2088], ["C", "2i", 0.5032, 0.3321, 0.3463], ["H", "2i", 0.027, 0.166, 0.507], ["H", "2i", 0.053, 0.1107, 0.0674], ["H", "2i", 0.2899, 0.6375, 0.8726], ["H", "2i", 0.3048, 0.5891, 0.6307], ["H", "2i", 0.4037, 0.3643, 0.0436], ["H", "2i", 0.463, 0.3469, 0.5618], ["H", "2i", 0.5222, 0.0881, 0.6765], ["H", "2i", 0.4811, 0.7976, 0.9828], ["O", "2i", 0.0146, 0.336, 0.9442], ["O", "2i", 0.023, 0.4647, 0.7613], ["O", "2i", 0.1632, 0.7963, 0.29], ["O", "2i", 0.3467, 0.0167, 0.6448], ["O", "2i", 0.3552, 0.04, 0.8756], ["O", "2i", 0.398, 0.6138, 0.1661], ["N", "2i", 0.5161, 0.3003, 0.0935], ["Cl", "2i", 0.1301, 0.6512, 0.187]], "relaxed_in": "r²SCAN+rVV10", "starting_structure": "a measured one from the Crystallography Open Database"}, "ground_state": {"method": "r²SCAN+rVV10", "program": "our DFT code", "energy_above_hull_meV_per_atom": 500, "magnetic_order": "none"}, "notes_on_the_results": {"notes": ["The remaining notes are on the crystal's structure and ground state.", "Its volume ends 6% smaller than in the measured structure from which it began. The calculation leaves out thermal and zero-point expansion."]}, "run_times": {"this_property": ["Our DFT code, r²SCAN+rVV10 single point with Bader charges (46 atoms, 96 k-points): 27 s on 16 vCPUs (AMD EPYC)."]}}